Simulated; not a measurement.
{"formula": "SrSiO3", "space_group": "P-1", "property": "band gap's change with temperature", "method": {"name": "the non-adiabatic theory of Allen, Heine and Cardona, with r²SCAN's electrons and harmonic phonons from displaced atoms in a supercell", "program": "VASP 6.6.1, with our DFT code for the Born charges and the electronic permittivity; UPET 0.3.1 for the learned potentials; phonopy 4.13.0 to test the phonons; and our own scripts for the force constants, the longest polar waves and Fröhlich's estimate", "known_error": "In our tests on tetrahedral group IV, III–V and II–VI semiconductors, 12 slopes near 300 K were typically 12% off measurement, mostly too gentle, and 15 zero-point shifts 40% off (most against the values in Miglio et al., arXiv:2011.12765), mostly too large in size, but other crystals may err far more: in LiH the method missed nearly all of the gap's measured fall from 0 to 300 K."}, "notes": ["Each shift, and each change of the cell, is from the static crystal, whose atoms are at rest. A band edge's shift is positive upward in energy. The edges' wave vectors are the ground state's, and a real or warm crystal may order its valleys otherwise. Excitons, spin–orbit coupling and the phonons' anharmonicity are left out.", "The phonons were calculated in one supercell, of 60 atoms and with one wave vector for its electrons, and interpolated to a mesh of 12×12×8, with a correction for longer polar waves.", "A broadening of the levels by 20 meV leaves the polar phonons' part of the slope unsure by about 20%, and usually too steep.", "Fröhlich's binding, αħω, is what the field of the polar phonons alone would give a carrier at its band edge, and is only for comparison. Its mass is the square of the mean of √m over directions and over the edge's bands, a polar phonon's energy from the edge.", "The remaining notes are on the crystal's structure and ground state.", "A real form can lie above another if it is made at high pressure or temperature. DFT can also misrank two forms, as r²SCAN puts rutile above anatase, and hcp Co above bcc.", "The gap in r²SCAN is typically 20 to 30% too narrow, by our tests."], "caution": "Some of these results are doubtful; see the notes after them.", "structure": {"cell": {"a": 6.944, "b": 6.957, "c": 9.705, "alpha": 69.54, "beta": 83.24, "gamma": 75.49}, "sites": [["Sr", "2i", 0.0789, 0.4124, 0.3373], ["Sr", "2i", 0.2402, 0.251, 0.9976], ["Sr", "2i", 0.4127, 0.7704, 0.349], ["Si", "2i", 0.0445, 0.0179, 0.7044], ["Si", "2i", 0.2691, 0.7698, 0.9786], ["Si", "2i", 0.3849, 0.6636, 0.7071], ["O", "2i", 0.0318, 0.7413, 0.3943], ["O", "2i", 0.1335, 0.6034, 0.0554], ["O", "2i", 0.1363, 0.1009, 0.2611], ["O", "2i", 0.1373, 0.9937, 0.862], ["O", "2i", 0.2342, 0.8939, 0.622], ["O", "2i", 0.2731, 0.4756, 0.7377], ["O", "2i", 0.3822, 0.8371, 0.0824], ["O", "2i", 0.4254, 0.3718, 0.4004], ["O", "2i", 0.4403, 0.6866, 0.8612]], "relaxed_in": "r²SCAN", "starting_structure": "a calculated one from the Materials Project"}, "values": {"slope_at_300_K_meV_per_K": null, "zero_point_shift_meV": null, "shift_at_300_K_meV": null, "change_from_0_to_300_K_meV": null, "band_gap_at_300_K_in_r²SCAN_eV": null, "by_vibrations_at_a_fixed_lattice": {"slope_at_300_K_meV_per_K": -1.23, "zero_point_shift_meV": -661, "shift_at_300_K_meV": -888}, "valence_edge_at_a_fixed_lattice": {"at": "Γ", "slope_at_300_K_meV_per_K": 0.84, "zero_point_shift_meV": 459, "shift_at_300_K_meV": 619}, "conduction_edge_at_a_fixed_lattice": {"at": "Γ", "slope_at_300_K_meV_per_K": -0.39, "zero_point_shift_meV": -202, "shift_at_300_K_meV": -269}, "frohlich_coupling": {"hole": 9.3, "electron": 2.9}, "frohlich_binding_meV": {"hole": 492, "electron": 149}, "frohlich_mass_m_e": {"hole": 5.2, "electron": 0.48}, "mean_electronic_permittivity": 2.7, "mean_static_permittivity": 8.0, "mean_polar_phonon_meV": 52, "mean_phonon_meV": 54, "rms_displacement_along_one_axis_pm": {"O": {"0 K": 5.8, "300 K": 9.9}, "Si": {"0 K": 4.3, "300 K": 8.0}, "Sr": {"0 K": 4.2, "300 K": 9.4}}}, "measured": ["Measured on SrSiO3 (C2/c): static permittivity 7 (approximate value)."], "ground_state": {"method": "r²SCAN", "program": "our DFT code", "energy_above_hull_meV_per_atom": 16, "band_gap_eV": 5.15, "magnetic_order": "none"}, "notes_on_the_results": {"notes": ["The thermal expansion is left out, since in the learned potential PET-OMAD, which relaxes the structure in place of DFT, some modes change so steeply with strain that the approximation fails by 300 K, as it does near a soft mode or in a very anharmonic crystal.", "Taken at face value it gives a mean linear coefficient of −2.9 × 10⁻⁶/K.", "Without the expansion there are no totals, and the values at a fixed lattice aren't those of a real crystal.", "Halving that mesh moves the shifts at 0 and 300 K by 27 and 13 meV, and the slope by 0.08 meV/K.", "A hole couples so strongly that it may well trap itself, which this theory leaves out.", "In VASP's runs for the vibrations, the gap between the wave vectors of the ground state's edges is 5.15 eV before any shift.", "The remaining notes are on the crystal's structure and ground state.", "The crystal lies 16 meV per atom above another structure of this formula, a measured one (COD 2006166) in space group C2/c."]}, "run_times": {"this_property": ["Our DFT code, r²SCAN single point (30 atoms, 24 k-points): 8 s on 16 vCPUs (AMD EPYC).", "Our DFT code, r²SCAN DFPT permittivity and Born charges with their ground state (30 atoms, 24 k-points, further k-points of its own for the field's response): 28 s on 16 vCPUs (AMD EPYC).", "The learned potential PET-OMAD, relaxation, and quasi-harmonic phonons in supercells (30-atom unit cell): 5.3 min on 16 vCPUs (Intel Xeon).", "Our DFT code, r²SCAN single point with band energies, 2 runs (30 atoms, 24 k-points, bands at 45 k-points): 13 s each on 16 vCPUs (AMD EPYC)."]}}